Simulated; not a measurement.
{"material": "amorphous SiO₂/largely crystalline HfO₂ with an oxide layer of Sr, at 10.9×10¹⁴ cations/cm²", "family": "thinner and thicker dipole layers between amorphous silica and largely crystalline hafnia", "design": {"dopant": "Sr", "codopant": null, "share": 50, "cations": 12}, "added_cations_1e14_per_cm2": {"Sr": 10.88}, "method": "Learned potentials made this structure. NEP89 quenched the two films, and PET-MAD relaxed them, and then, with every mass set to 25 u, melted the middle of the stack at 5000 K, held it at 3200 K for 4.5 ps, cooled it to 1400 K in 9 ps and then to 100 K, and relaxed it. r²SCAN at 500 eV (PAW, Γ point, dipole correction) then relaxed it for up to 12 steps, towards 0.12 eV/Å. Atoms tagged 0 stayed where the potentials put them, and those tagged 2 moved as one body. The undoped stacks' and crystalline oxides' values were calculated beforehand in the DFT code, with the same PAW files. A threshold shift is the vacuum step of a blank, which is the same stack with a layer of HfO₂, less this stack's. The blank's layer has as many cations as this one. What HSE06 adds to the blank is taken from a blank with eight. No cell was tested for whether bonds still join the silica to the hafnia.", "check_against_measurements": "At this dose the method failed its check. With La, Al and Y, mean shifts from the blank were 0.37 V off, where predicting no shift gives 0.29, though the three came out in the measured order. From the stack with no layer, which wasn't the check's zero, they were 0.20 V off. The measured values were interpolated or scaled from other doses, and the other elements and quantities are unchecked at this one. Measured with Sr alone, in other stacks: the most negative of five caps of unknown dose (Kirsch et al., Applied Physics Letters, 2008), whose shifts were 0.25 to 0.6 V in size (Sivasubramani et al., VLSI Symposium 2007).", "limits": "There is no silicon channel, gate metal or fixed charge, and the layer was put at the interface by hand. The potentials have no explicit long-range electrostatics. PET-MAD's energies favour large dipoles more than r²SCAN's do, so it probably exaggerates differences between layers. The slab's free faces can set its gap. The melt's height is fixed by an assumed volume for each oxide, which the added thickness mostly repeats.", "note": "This is one small glass. Its step scatters from glass to glass by 0.6 to 1.2 V, depending on the layer, so only the mean of many is a prediction. A state's shares are as the DFT code divides it among the atoms, and another division would give other shares.", "zero_of_the_shifts": "The blank only adds HfO₂ to HfO₂, which should shift nothing, yet its vacuum step lies 0.41 ± 0.05 V from that of the stack with no layer, for an unknown cause. So the zero of these shifts is unsure by about that much, and those from the blank were mostly more negative than the measured ones.", "threshold_shift_of_all_cells_V": {"mean": -1.608, "standard_error": 0.092, "cells": 128, "mean_from_the_stack_with_no_layer": -1.198}, "r2SCAN": {"vacuum_step_hafnia_less_silica_eV": -0.746, "slab_gap_eV": 3.79, "highest_filled_state_shares": {"O": 0.95, "Si": 0.0, "Hf": 0.03, "Sr": 0.01}, "lowest_empty_state_shares": {"O": 0.66, "Si": 0.16, "Hf": 0.02, "Sr": 0.16}, "threshold_shift_V": -1.083, "largest_force_left_eV_per_angstrom": 0.105, "dopants": {"Sr": {"effective_coordination_number": 5.2, "oxygen_bond_angstrom": 2.505, "share_of_its_oxygens_on_Si": 0.51, "share_of_its_oxygens_on_Hf": 0.56}}, "Si_O_Si_bridges": 41, "oxygens_on_one_Si": 15, "O_O_bonds": 0}, "structure_from_the_learned_potentials": {"cell_angstrom": [10.5, 10.5, 30.0], "elements": "O Si O O O O Si O O O Si O O O Si O O Si O Si O Si O O O Si O Si Si O Si Si O O O O Si O O O O O Si O O O O O Si Si Si Si O O O O O O O O Si O O Si Si Si O O Si O Si O O Hf O Hf Hf Hf Hf O Hf O Hf Hf O O Hf O Hf O Hf O Hf O O Hf O O O Hf O Hf O O O O O O O O O O Hf O O O O O O O O O O O Hf Hf Hf O Hf O O Hf O O O O Hf O Hf O Hf O O O O Sr Sr O O O Sr O Sr O Sr Sr Sr O O Sr Sr O Sr O Sr Sr O O", "tags": "010100001001101001000101011101000010001111011110110101011011111010010011112211221221121212112222111112212221122121222111122212211112121112222121111111111111111111111111", "positions_angstrom": [[2.121, 7.28, 5.055], [5.696, 8.861, 9.746], [10.264, 1.556, 7.79], [5.402, 2.346, 12.252], [2.691, 8.242, 7.545], [8.355, 8.876, 6.61], [4.831, 10.38, 5.939], [0.05, 10.174, 5.829], [6.062, 7.545, 10.571], [6.27, 8.581, 8.178], [0.687, 0.964, 6.567], [1.797, 9.69, 11.032], [8.532, 3.63, 11.869], [10.127, 7.461, 5.426], [1.404, 8.104, 11.089], [0.096, 8.623, 7.842], [5.405, 4.219, 6.205], [5.549, 3.343, 11.016], [1.073, 3.748, 7.395], [0.381, 2.865, 8.549], [3.674, 9.359, 5.36], [8.39, 2.697, 10.507], [3.021, 3.514, 5.532], [8.34, 9.04, 12.017], [0.8, 4.905, 5.071], [5.347, 0.928, 13.019], [2.189, 7.429, 12.273], [4.035, 6.558, 15.489], [0.868, 6.426, 5.639], [4.009, 3.625, 10.572], [1.425, 3.586, 5.82], [3.498, 0.993, 8.162], [4.831, 1.484, 5.465], [4.603, 10.494, 7.531], [6.668, 10.126, 10.207], [6.742, 6.724, 6.448], [9.913, 8.779, 6.38], [4.023, 2.496, 7.764], [3.484, 0.992, 9.733], [4.248, 10.395, 12.385], [9.646, 7.429, 13.786], [6.806, 2.881, 10.029], [6.857, 8.356, 6.692], [4.151, 5.358, 16.611], [1.052, 10.297, 17.183], [9.44, 3.292, 9.386], [1.862, 4.051, 12.084], [1.055, 6.288, 7.258], [0.678, 1.063, 16.21], [7.627, 4.897, 12.494], [1.317, 7.613, 8.148], [9.163, 7.651, 12.291], [0.813, 2.128, 5.417], [10.308, 7.822, 11.175], [2.126, 0.716, 7.309], [2.504, 1.531, 11.793], [1.491, 2.822, 9.717], [6.137, 9.443, 5.696], [6.89, 0.39, 12.757], [1.679, 7.316, 9.675], [3.246, 10.488, 11.015], [8.663, 1.14, 10.964], [10.062, 0.781, 15.092], [5.452, 5.758, 6.818], [7.673, 10.38, 11.423], [3.242, 7.932, 6.027], [4.287, 6.706, 6.212], [4.16, 9.212, 10.163], [4.372, 2.923, 6.22], [5.309, 5.519, 8.425], [2.484, 2.995, 11.043], [6.199, 4.766, 11.585], [4.682, 2.03, 20.545], [9.646, 3.935, 16.849], [2.639, 3.355, 22.924], [4.389, 4.769, 23.41], [7.918, 5.835, 19.314], [9.404, 3.087, 20.865], [4.389, 10.016, 23.423], [6.143, 5.881, 23.129], [6.146, 8.618, 20.753], [9.638, 3.352, 22.928], [0.889, 4.767, 23.41], [2.872, 8.46, 20.861], [9.488, 4.193, 19.18], [2.639, 0.629, 23.127], [9.435, 8.487, 20.797], [4.388, 8.643, 24.895], [0.953, 0.17, 19.304], [7.885, 3.394, 24.882], [4.265, 0.662, 18.914], [7.536, 9.417, 16.582], [9.64, 2.101, 24.511], [2.638, 8.603, 22.94], [4.386, 3.397, 24.88], [0.89, 10.015, 23.423], [2.037, 6.946, 19.736], [7.902, 4.63, 21.277], [2.434, 1.559, 19.533], [0.828, 5.342, 19.466], [8.135, 2.562, 16.772], [7.891, 4.767, 23.413], [0.889, 6.201, 24.94], [7.921, 9.773, 21.282], [4.39, 0.958, 24.94], [6.136, 3.357, 22.926], [6.137, 8.604, 22.94], [0.858, 4.198, 21.237], [7.668, 2.121, 20.527], [0.89, 0.957, 24.941], [0.892, 3.396, 24.88], [0.345, 2.235, 17.327], [2.639, 7.348, 24.519], [4.372, 9.964, 17.191], [7.895, 6.201, 24.943], [9.639, 0.624, 23.132], [6.141, 0.63, 23.129], [0.903, 9.515, 21.191], [10.272, 1.497, 20.167], [3.972, 5.958, 14.002], [2.702, 9.531, 19.181], [9.64, 5.879, 23.125], [9.637, 8.601, 22.938], [4.389, 6.202, 24.939], [6.158, 3.373, 20.802], [7.888, 10.015, 23.425], [6.14, 2.105, 24.51], [7.727, 7.295, 20.827], [2.902, 3.096, 20.811], [9.843, 6.77, 19.661], [6.353, 4.489, 19.137], [2.64, 2.106, 24.509], [4.382, 9.853, 21.317], [2.638, 5.881, 23.124], [4.557, 7.386, 20.822], [8.294, 6.282, 11.851], [5.92, 8.761, 17.368], [7.89, 0.956, 24.945], [9.641, 7.347, 24.519], [0.889, 8.642, 24.895], [6.141, 7.35, 24.521], [6.397, 7.31, 18.707], [7.884, 8.641, 24.896], [6.03, 9.967, 19.17], [5.364, 7.556, 15.772], [3.347, 9.977, 15.083], [0.592, 2.33, 13.43], [2.683, 7.48, 15.732], [10.473, 4.082, 15.074], [7.392, 4.916, 14.042], [1.364, 5.913, 13.91], [4.651, 2.164, 17.755], [6.132, 3.806, 16.658], [8.245, 5.517, 17.236], [2.614, 3.377, 16.952], [7.722, 0.788, 15.14], [8.162, 0.716, 18.667], [2.01, 1.518, 15.377], [2.571, 4.229, 19.246], [4.321, 5.862, 19.072], [7.824, 6.931, 15.316], [0.756, 5.285, 17.485], [1.12, 7.88, 17.519], [9.807, 9.437, 19.076], [7.338, 6.07, 9.346], [4.145, 6.315, 11.532], [5.237, 1.022, 14.589], [4.37, 4.479, 21.296]]}, "structure_after_r2SCAN": {"cell_angstrom": [10.5, 10.5, 30.0], "elements": "O Si O O O O Si O O O Si O O O Si O O Si O Si O Si O O O Si O Si Si O Si Si O O O O Si O O O O O Si O O O O O Si Si Si Si O O O O O O O O Si O O Si Si Si O O Si O Si O O Hf O Hf Hf Hf Hf O Hf O Hf Hf O O Hf O Hf O Hf O Hf O O Hf O O O Hf O Hf O O O O O O O O O O Hf O O O O O O O O O O O Hf Hf Hf O Hf O O Hf O O O O Hf O Hf O Hf O O O O Sr Sr O O O Sr O Sr O Sr Sr Sr O O Sr Sr O Sr O Sr Sr O O", "tags": "010100001001101001000101011101000010001111011110110101011011111010010011112211221221121212112222111112212221122121222111122212211112121112222121111111111111111111111111", "positions_angstrom": [[2.121, 7.28, 5.055], [5.726, 8.846, 9.754], [10.264, 1.556, 7.79], [5.376, 2.413, 12.249], [2.691, 8.242, 7.545], [8.355, 8.876, 6.61], [4.831, 10.38, 5.939], [0.05, 10.174, 5.829], [6.096, 7.526, 10.561], [6.27, 8.581, 8.178], [0.687, 0.964, 6.567], [1.84, 9.678, 11.037], [8.539, 3.6, 11.777], [10.127, 7.461, 5.426], [1.417, 8.102, 11.096], [0.096, 8.623, 7.842], [5.405, 4.219, 6.205], [5.563, 3.316, 10.944], [1.073, 3.748, 7.395], [0.381, 2.865, 8.549], [3.674, 9.359, 5.36], [8.399, 2.645, 10.45], [3.021, 3.514, 5.532], [8.349, 9.038, 12.088], [0.8, 4.905, 5.071], [5.385, 0.988, 13.0], [2.207, 7.396, 12.257], [4.141, 6.203, 15.23], [0.868, 6.426, 5.639], [4.026, 3.59, 10.484], [1.425, 3.586, 5.82], [3.498, 0.993, 8.162], [4.831, 1.484, 5.465], [4.603, 10.494, 7.531], [6.736, 10.086, 10.172], [6.742, 6.724, 6.448], [9.913, 8.779, 6.38], [4.023, 2.496, 7.764], [3.548, 0.967, 9.722], [4.318, 10.414, 12.364], [9.722, 7.329, 13.737], [6.807, 2.752, 9.989], [6.857, 8.356, 6.692], [4.241, 4.954, 16.294], [1.146, 9.925, 16.902], [9.446, 3.291, 9.352], [1.849, 3.988, 11.99], [1.055, 6.288, 7.258], [0.768, 0.692, 15.932], [7.629, 4.856, 12.39], [1.317, 7.613, 8.148], [9.187, 7.627, 12.277], [0.813, 2.128, 5.417], [10.31, 7.872, 11.147], [2.126, 0.716, 7.309], [2.558, 1.499, 11.743], [1.513, 2.742, 9.674], [6.137, 9.443, 5.696], [6.918, 0.472, 12.657], [1.679, 7.311, 9.671], [3.289, 10.481, 11.015], [8.745, 1.098, 10.91], [10.132, 0.425, 14.828], [5.452, 5.758, 6.818], [7.725, 10.362, 11.392], [3.242, 7.932, 6.027], [4.287, 6.706, 6.212], [4.195, 9.196, 10.169], [4.372, 2.923, 6.22], [5.309, 5.519, 8.425], [2.521, 2.953, 10.98], [6.247, 4.755, 11.414], [4.786, 1.582, 20.294], [9.716, 3.548, 16.606], [2.748, 2.873, 22.643], [4.499, 4.287, 23.129], [8.016, 5.382, 19.094], [9.512, 2.627, 20.584], [4.498, 9.534, 23.142], [6.253, 5.399, 22.848], [6.247, 8.154, 20.48], [9.747, 2.869, 22.647], [0.998, 4.284, 23.129], [2.973, 8.005, 20.579], [9.606, 3.743, 18.912], [2.748, 0.147, 22.846], [9.544, 8.019, 20.53], [4.497, 8.16, 24.614], [1.051, -0.291, 19.035], [7.994, 2.912, 24.601], [4.335, 0.237, 18.681], [7.615, 9.002, 16.402], [9.749, 1.618, 24.23], [2.748, 8.121, 22.659], [4.495, 2.915, 24.599], [0.999, 9.533, 23.142], [2.138, 6.489, 19.465], [8.012, 4.168, 21.001], [2.51, 1.081, 19.356], [0.941, 4.884, 19.189], [8.224, 2.159, 16.547], [8.0, 4.285, 23.132], [0.998, 5.719, 24.659], [8.035, 9.312, 20.988], [4.499, 0.476, 24.659], [6.246, 2.875, 22.645], [6.246, 8.122, 22.659], [0.976, 3.723, 20.958], [7.771, 1.679, 20.263], [0.999, 0.475, 24.66], [1.001, 2.913, 24.599], [0.466, 1.889, 17.019], [2.749, 6.866, 24.238], [4.483, 9.602, 16.916], [8.004, 5.719, 24.662], [9.748, 0.142, 22.851], [6.25, 0.147, 22.848], [1.006, 9.064, 20.916], [10.326, 1.038, 19.823], [4.028, 5.701, 13.711], [2.799, 9.062, 18.881], [9.75, 5.397, 22.844], [9.747, 8.118, 22.657], [4.498, 5.72, 24.658], [6.256, 2.919, 20.523], [7.997, 9.532, 23.144], [6.249, 1.623, 24.229], [7.828, 6.837, 20.587], [3.003, 2.665, 20.538], [9.953, 6.298, 19.442], [6.454, 4.044, 18.865], [2.749, 1.623, 24.228], [4.476, 9.39, 21.035], [2.747, 5.399, 22.843], [4.65, 6.927, 20.54], [8.313, 6.266, 11.805], [5.98, 8.365, 17.159], [7.999, 0.474, 24.664], [9.75, 6.865, 24.238], [0.999, 8.16, 24.614], [6.25, 6.868, 24.24], [6.494, 6.893, 18.471], [7.994, 8.159, 24.615], [6.107, 9.549, 18.93], [5.471, 7.174, 15.547], [3.436, 9.64, 14.841], [0.557, 2.084, 13.222], [2.802, 7.131, 15.528], [10.446, 3.806, 14.802], [7.352, 4.776, 13.921], [1.402, 5.685, 13.772], [4.678, 1.775, 17.558], [6.175, 3.328, 16.333], [8.37, 5.12, 17.037], [2.72, 2.994, 16.631], [7.819, 0.369, 14.981], [8.257, 0.24, 18.455], [2.078, 1.149, 15.068], [2.67, 3.765, 18.951], [4.425, 5.404, 18.79], [7.976, 6.646, 15.267], [0.862, 4.892, 17.208], [1.216, 7.47, 17.276], [9.929, 8.941, 18.786], [7.367, 6.083, 9.324], [4.113, 6.248, 11.334], [5.321, 1.043, 14.571], [4.477, 4.033, 21.014]]}, "run_times": ["melt and quench of 2 cells with the learned potential PET-MAD, 64 runs (168 atoms): 3,206 to 5,577 s each on 4 vCPUs (AMD EPYC, Intel Xeon).", "r²SCAN relaxation, 128 runs (168 atoms): 98 to 1,326 s each on 16 vCPUs (AMD EPYC, Intel Xeon).", "HSE06 single point, 4 runs (168 atoms): 426 to 1,154 s each on 16 vCPUs (AMD EPYC, Intel Xeon)."]}